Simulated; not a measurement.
{"material": "amorphous Si₇₂La₂₈ oxide", "nominal_atomic_percent": {"La": 9.79, "O": 65.03, "Si": 25.17}, "how_its_cells_were_made": "The learned potential PET-MAD-S 1.6 cooled 6 melts of about 102 atoms (starting temperature 3700 to 4100 K) at 81 to 91 K/ps, with its pressure corrected to DFT's, to 45% of their starting temperature, and then to 300 K in a few ps. VASP, in r²SCAN+rVV10 without spin, then relaxed each glass's atoms and volume at 0 K. Springs kept the hot anions from pairing. So fast a quench leaves more disorder than a real glass has, and the composition may really crystallise or unmix.", "cell": "Number 1 of 6. One cell's values scatter about the glass's.", "atoms_in_the_cell": {"La": 10, "O": 65, "Si": 25}, "structure": {"method": "A learned potential's quench, last relaxed in r²SCAN+rVV10 by our DFT code.", "cubic_cell_side_angstrom": 11.301, "positions_angstrom": {"La": [[2.8, 1.79, 10.43], [7.25, 0.03, 5.68], [1.59, 5.52, 8.42], [9.28, 5.03, 8.59], [0.71, 8.7, 3.69], [0.78, 11.13, 6.61], [3.59, 0.6, 2.9], [10.58, 5.16, 1.68], [6.33, 10.31, 10.95], [8.5, 3.71, 4.8]], "O": [[4.4, 10.5, 7.13], [9.76, 3.46, 6.78], [3.19, 9.02, 0.12], [2.42, 0.68, 8.28], [4.33, 7.67, 2.14], [6.4, 3.61, 0.76], [11.02, 6.85, 7.81], [0.02, 8.68, 10.59], [9.64, 7.78, 5.82], [9.13, 7.77, 0.31], [0.34, 2.9, 8.46], [0.73, 6.57, 4.44], [7.44, 9.44, 1.43], [1.81, 1.14, 1.37], [3.23, 3.94, 9.26], [5.09, 10.88, 4.62], [1.86, 4.27, 3.89], [9.16, 8.37, 3.32], [3.06, 6.77, 7.36], [2.59, 10.9, 5.13], [10.28, 0.63, 8.64], [4.06, 3.29, 4.69], [7.63, 6.63, 4.67], [0.55, 1.92, 5.89], [8.63, 10.98, 3.2], [0.11, 1.47, 10.82], [11.03, 10.85, 4.28], [4.93, 3.65, 7.27], [7.47, 9.19, 5.21], [6.43, 2.26, 5.52], [0.69, 8.81, 6.13], [8.4, 4.31, 2.43], [8.39, 6.99, 9.21], [4.39, 5.97, 0.16], [5.56, 5.35, 9.22], [0.66, 7.15, 1.35], [10.58, 4.45, 4.05], [4.48, 7.8, 9.51], [7.73, 5.26, 6.88], [4.39, 11.22, 9.76], [0.47, 3.41, 1.14], [6.9, 1.1, 11.27], [7.89, 10.9, 7.96], [6.33, 5.92, 1.96], [9.19, 1.5, 4.71], [11.18, 5.85, 10.5], [2.59, 9.64, 2.63], [4.79, 10.34, 1.58], [5.56, 6.94, 6.46], [9.39, 3.0, 9.83], [3.62, 5.97, 4.96], [4.46, 1.88, 0.77], [3.96, 5.01, 2.56], [10.55, 1.33, 2.28], [6.5, 7.38, 10.89], [2.62, 9.48, 8.83], [10.22, 9.51, 7.79], [8.19, 5.43, 0.12], [5.42, 2.74, 9.77], [10.09, 9.83, 1.4], [0.79, 4.5, 6.31], [3.78, 8.56, 5.43], [6.06, 4.74, 5.07], [9.09, 10.07, 10.18], [2.0, 7.19, 10.15]], "Si": [[5.85, 2.29, 0.03], [4.75, 6.16, 1.75], [3.98, 10.18, 5.56], [10.75, 8.16, 6.93], [4.79, 3.94, 8.86], [9.97, 0.58, 3.63], [5.24, 6.57, 10.22], [3.74, 9.12, 1.65], [7.31, 4.77, 1.37], [8.71, 9.63, 2.33], [9.29, 10.59, 8.61], [3.4, 4.67, 4.04], [0.36, 1.82, 1.18], [9.93, 9.15, 11.24], [0.01, 3.08, 6.79], [0.6, 7.2, 11.05], [3.97, 7.09, 6.09], [8.06, 6.93, 10.74], [3.05, 8.42, 9.95], [8.44, 8.04, 4.78], [6.73, 6.0, 5.89], [0.64, 5.01, 4.7], [10.57, 2.02, 9.5], [3.53, 10.82, 8.47], [5.35, 3.41, 5.71]]}}, "density": {"method": "The volume that VASP's r²SCAN+rVV10 gave after the learned potential's quench.", "known_error": "It was 4% from the measured density (root mean square) in 45 oxide glasses and dense films.", "g_per_cm3": 3.6}, "thermal_conductivity": {"method": "Calculated by the harmonic theory of Allen and Feldman, in r²SCAN+rVV10 without spin, by our plane-wave PAW DFT code. That relaxed the cell's atoms again at its volume, to 0.003 eV/Å, and found its force constants by perturbation theory, at 500 eV and Γ. They were interpolated to 4×4×4 wavevectors, with the long-ranged forces of the Born charges. A mode's diffusivity sums its couplings to the others by the heat flux, and we gave that sum's delta function a Gaussian's standard deviation of 1.3 meV, which is four spacings of the lower half of the modes. The modes have Bose–Einstein statistics, and the structure is frozen at every temperature. Anharmonicity, the long free paths of sound waves, any electrons' heat and a film's interfaces are left out.", "known_error": "It usually reads low, and it failed its check on films. For about 55 bulk oxide glasses at room temperature, it gave a median 0.8 of the measured value, and 0.65 to 1.1 for eight in ten. About a quarter of those were measured as diffusivities, which we multiplied by our own heat capacities. For 19 oxide and nitride films the median was 0.8 too, but that range was 0.5 to 1.6, and it predicted the changes between one laboratory's films no better than assuming none. In–Zn and In–Ga–Zn oxides read 0.45 to 0.75, and no oxide of Hf or Zr could be checked. Other temperatures are nearly unchecked, and the cold values can be much lower still, as Si₃N₄'s was at 100 K.", "at_300_k_w_per_m_k": 0.619, "along_x_y_and_z_at_300_k_w_per_m_k": [0.571, 0.575, 0.712], "by_temperature_w_per_m_k": {"100 K": 0.334, "150 K": 0.443, "200 K": 0.52, "250 K": 0.576, "300 K": 0.619, "400 K": 0.68, "500 K": 0.718, "600 K": 0.744}}, "dielectric_response": {"method": "Perturbation theory in r²SCAN+rVV10 by our DFT code, on a shifted 2×2×2 mesh, with the ions' part from the harmonic modes at Γ. One soft mode can dominate that part in a cell.", "known_error": "These weren't themselves checked against measurements. In 356 oxide cells both constants were a median 2% above those of a method in VASP, whose static constant erred by about 25% against measured oxides. That one was 1.6 to 1.8 times too high for five of nine films with much La or Zr, and only 0.4 to 0.6 of the four highest measured constants, those of Nb₂O₅, SrTa₂O₆, LaLuO₃ and a bismuth borate.", "electronic_dielectric_constant": 2.76, "static_dielectric_constant": 9.19, "mean_born_charges_e": {"La": 3.92, "O": -1.86, "Si": 3.26}}, "run_times": ["r²SCAN+rVV10 relaxation, perturbation theory with a field and Allen–Feldman sums in our DFT code (100 atoms): 489 s on 16 vCPUs (AMD EPYC)."]}